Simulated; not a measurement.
{"material": "amorphous SiO₂/largely crystalline HfO₂ with an oxide layer of 50% Al and 50% Dy, at 3.6×10¹⁴ cations/cm²", "family": "thinner and thicker dipole layers between amorphous silica and largely crystalline hafnia", "design": {"dopant": "Al", "codopant": "Dy", "share": 50, "cations": 4}, "added_cations_1e14_per_cm2": {"Al": 1.81, "Dy": 1.81}, "method": "Learned potentials made this structure. NEP89 quenched the two films, and PET-MAD relaxed them, and then, with every mass set to 25 u, melted the middle of the stack at 5000 K, held it at 3200 K for 4.5 ps, cooled it to 1400 K in 9 ps and then to 100 K, and relaxed it. r²SCAN in our DFT code at 500 eV (PAW, Γ point, dipole correction) then relaxed it for up to 12 steps, towards 0.12 eV/Å. Atoms tagged 0 stayed where the potentials put them, and those tagged 2 moved as one body. The undoped stacks' and crystalline oxides' values were calculated beforehand in our DFT code, with the same PAW files. A threshold shift is the vacuum step of a blank, which is the same stack with a layer of HfO₂, less this stack's. The learned potential is poor for open 4f shells, so it melted Y in place of Dy, and only the DFT relaxation tells the two apart. There Dy is trivalent, with its 4f electrons held in the core, so their levels are left out of the gap. The blank's layer has as many cations as this one. What HSE06 adds to the blank is taken from a blank with eight. No cell was tested for whether bonds still join the silica to the hafnia.", "check_against_measurements": "At this dose the method failed its check. With La, Al and Y, mean shifts from the blank were 0.165 V off, where predicting no shift gives 0.166, though the three came out in the measured order. From the stack with no layer, which wasn't the check's zero, they were 0.05 V off. The measured values were interpolated or scaled from other doses, and the other elements and quantities are unchecked at this one. Measured with Al alone, in other stacks: +40 mV for each 10¹⁴/cm² (Suarez-Segovia et al., IEEE Electron Device Letters), and +0.12 V for 0.56 nm of its oxide (Zheng et al., IEEE Transactions on Electron Devices, 2022). Measured with Dy alone, in other stacks: about −0.25 V from a 1 nm cap, of which an unknown share reached the interface (Van Elshocht et al., Journal of Vacuum Science and Technology B 27, 209, 2009).", "limits": "There is no silicon channel, gate metal or fixed charge, and the layer was put at the interface by hand. The potentials have no explicit long-range electrostatics. PET-MAD's energies favour large dipoles more than r²SCAN's do, so it probably exaggerates differences between layers. The slab's free faces can set its gap. The melt's height is fixed by an assumed volume for each oxide, which the added thickness mostly repeats.", "note": "This is one small glass. Its step scatters from glass to glass by 0.6 to 1.2 V, depending on the layer, so only the mean of many is a prediction. A state's shares are as our DFT code divides it among the atoms, and another division would give other shares.", "caution": "Some of these results are doubtful; see the notes after them.", "zero_of_the_shifts": "The blank only adds HfO₂ to HfO₂, which should shift nothing, yet its vacuum step lies 0.21 ± 0.05 V from that of the stack with no layer, for an unknown cause. So the zero of these shifts is unsure by about that much, and those from the blank were mostly more negative than the measured ones. This layer's mean shift is negative from the blank and positive from the stack with no layer, so the calculation doesn't show which way it moves a threshold.", "threshold_shift_of_all_cells_V": {"mean": -0.112, "standard_error": 0.088, "cells": 124, "mean_from_the_stack_with_no_layer": 0.103}, "r2SCAN": {"vacuum_step_hafnia_less_silica_eV": -1.649, "slab_gap_eV": 4.424, "highest_filled_state_shares": {"O": 0.95, "Si": 0.01, "Hf": 0.03, "Al": 0.0, "Dy": 0.0}, "lowest_empty_state_shares": {"O": 0.4, "Si": 0.0, "Hf": 0.6, "Al": 0.0, "Dy": 0.0}, "threshold_shift_V": 0.139, "largest_force_left_eV_per_angstrom": 0.112, "dopants": {"Al": {"effective_coordination_number": 4.07, "oxygen_bond_angstrom": 1.808, "share_of_its_oxygens_on_Si": 0.71, "share_of_its_oxygens_on_Hf": 0.29}, "Dy": {"effective_coordination_number": 4.92, "oxygen_bond_angstrom": 2.265, "share_of_its_oxygens_on_Si": 0.4, "share_of_its_oxygens_on_Hf": 0.6}}, "Si_O_Si_bridges": 44, "oxygens_on_one_Si": 8, "O_O_bonds": 0}, "structure_from_the_learned_potentials": {"cell_angstrom": [10.5, 10.5, 28.0], "elements": "O O O O O O Si O Si Si Si O O O O O Si Si Si O O O O O O Si Si Si O O O Si O O O O Si O O O O Si O O O O Si Si O O Si Si O O Si O O O O O Si Si Si Si O O O Si O O O Si O O Hf O O Hf O Hf O O O Hf O Hf O O O O Hf O Hf Hf Hf Hf O O O O O O Hf O O O Hf O Hf O O O O Hf O O Hf Hf O O O Hf O O Hf O Hf O O O Hf Hf O O O Hf Hf O O O O Hf O O Al O O O O O Al Dy Dy O", "tags": "1011100110110100010100100110001000010111100100001000111100111110010101012111221222212211122121112112112221111211222212122112211221112212211122211111111111", "positions_angstrom": [[7.915, 2.741, 9.871], [5.072, 6.774, 6.67], [6.222, 5.653, 9.855], [8.07, 6.947, 13.317], [1.055, 8.29, 12.099], [7.881, 7.636, 6.333], [1.552, 8.604, 6.676], [4.469, 7.214, 10.083], [4.554, 5.577, 9.784], [4.148, 9.952, 6.508], [8.235, 0.454, 11.941], [1.309, 6.36, 10.246], [2.979, 3.093, 6.578], [3.556, 2.173, 12.074], [3.766, 5.393, 8.4], [9.77, 1.144, 8.765], [4.413, 2.364, 6.809], [5.716, 10.245, 13.747], [8.202, 1.289, 9.169], [4.055, 4.367, 10.702], [1.189, 4.68, 8.159], [5.832, 3.13, 6.501], [1.908, 0.313, 12.832], [2.469, 7.542, 7.54], [9.342, 5.638, 5.612], [1.37, 6.683, 11.859], [3.275, 0.586, 12.056], [9.357, 4.074, 6.059], [6.7, 7.83, 8.525], [0.802, 9.751, 7.539], [9.672, 5.045, 10.004], [0.252, 5.694, 9.02], [4.373, 0.968, 5.961], [9.897, 6.681, 8.02], [2.63, 5.498, 6.077], [6.715, 8.006, 11.322], [3.447, 0.871, 8.962], [8.528, 2.055, 12.274], [0.435, 9.787, 10.064], [6.091, 2.943, 11.729], [9.333, 7.656, 10.864], [7.42, 2.819, 6.781], [1.883, 1.278, 8.779], [2.717, 6.283, 12.662], [0.444, 3.66, 5.971], [4.423, 2.023, 8.397], [1.805, 4.212, 6.703], [0.62, 0.262, 8.778], [7.046, 0.2, 12.942], [3.784, 10.035, 8.101], [9.432, 7.019, 6.48], [6.34, 7.835, 6.947], [4.442, 10.225, 12.782], [8.144, 4.566, 12.078], [6.123, 7.324, 9.969], [0.029, 6.031, 12.648], [8.34, 2.939, 5.373], [7.462, 1.465, 7.714], [5.392, 6.471, 12.824], [3.532, 0.298, 10.467], [4.544, 3.394, 11.909], [6.601, 7.532, 12.922], [4.073, 5.773, 13.457], [3.541, 6.37, 7.125], [8.438, 3.956, 7.457], [7.859, 0.222, 10.356], [2.795, 9.296, 5.803], [7.66, 3.207, 11.383], [5.598, 9.187, 6.383], [9.525, 9.983, 12.278], [0.24, 7.899, 5.936], [10.293, 8.879, 11.218], [7.77, 3.088, 20.609], [6.409, 4.729, 18.33], [2.43, 6.698, 18.54], [1.178, 8.448, 18.566], [7.769, 10.089, 20.61], [3.931, 1.335, 21.106], [1.239, 1.3, 18.518], [1.266, 6.584, 22.201], [7.813, 1.337, 22.566], [10.298, 6.586, 20.807], [10.297, 3.085, 20.809], [7.62, 3.131, 18.525], [2.56, 4.834, 22.577], [1.266, 3.084, 22.202], [0.928, 6.316, 17.273], [3.852, 6.643, 17.264], [8.945, 1.355, 18.929], [7.813, 4.836, 22.564], [6.52, 3.083, 22.196], [3.682, 8.429, 19.016], [9.183, 4.835, 21.094], [2.615, 2.976, 18.398], [5.2, 4.974, 16.457], [7.626, 10.06, 18.483], [0.12, 1.334, 22.622], [3.21, 4.81, 18.998], [9.044, 10.07, 17.056], [5.374, 1.333, 22.627], [6.469, 1.542, 18.206], [8.918, 6.685, 16.993], [1.266, 10.083, 22.202], [0.119, 4.835, 22.623], [2.52, 6.588, 20.62], [6.28, 6.77, 16.794], [10.062, 4.891, 17.037], [9.009, 4.84, 18.893], [4.994, 1.08, 16.882], [10.296, 10.084, 20.811], [9.944, 1.462, 15.076], [3.759, 1.252, 18.868], [5.044, 10.084, 20.814], [6.52, 6.583, 22.195], [2.561, 1.337, 22.579], [5.373, 8.333, 22.627], [5.05, 8.294, 17.429], [9.183, 1.334, 21.094], [0.971, 3.439, 17.278], [2.518, 3.089, 20.619], [7.771, 6.588, 20.609], [7.532, 6.579, 18.436], [0.99, 10.13, 16.55], [2.561, 8.336, 22.576], [3.932, 8.334, 21.105], [8.936, 8.343, 18.922], [10.215, 8.314, 17.147], [5.373, 4.834, 22.627], [7.812, 8.336, 22.564], [8.839, 3.055, 16.881], [2.333, 10.112, 18.386], [10.207, 1.325, 17.128], [0.119, 8.333, 22.624], [5.044, 3.084, 20.814], [6.27, 9.896, 17.001], [6.52, 10.083, 22.196], [9.184, 8.334, 21.094], [10.272, 8.048, 15.012], [6.414, 8.272, 18.902], [5.476, 0.796, 14.946], [5.045, 6.583, 20.812], [3.931, 4.834, 21.106], [2.518, 10.09, 20.62], [6.564, 3.961, 15.49], [9.141, 5.924, 11.416], [4.118, 3.053, 16.945], [4.306, 4.195, 13.26], [6.108, 8.667, 14.004], [3.735, 9.965, 16.904], [9.605, 5.017, 15.03], [9.6, 6.616, 14.192], [8.392, 3.21, 14.624], [0.507, 10.167, 14.279], [4.1, 5.895, 15.03]]}, "structure_after_r2SCAN": {"cell_angstrom": [10.5, 10.5, 28.0], "elements": "O O O O O O Si O Si Si Si O O O O O Si Si Si O O O O O O Si Si Si O O O Si O O O O Si O O O O Si O O O O Si Si O O Si Si O O Si O O O O O Si Si Si Si O O O Si O O O Si O O Hf O O Hf O Hf O O O Hf O Hf O O O O Hf O Hf Hf Hf Hf O O O O O O Hf O O O Hf O Hf O O O O Hf O O Hf Hf O O O Hf O O Hf O Hf O O O Hf Hf O O O Hf Hf O O O O Hf O O Al O O O O O Al Dy Dy O", "tags": "1011100110110100010100100110001000010111100100001000111100111110010101012111221222212211122121112112112221111211222212122112211221112212211122211111111111", "positions_angstrom": [[7.894, 2.724, 9.871], [5.072, 6.774, 6.67], [6.25, 5.591, 9.788], [8.179, 6.823, 13.142], [1.068, 8.291, 12.057], [7.881, 7.636, 6.333], [1.552, 8.604, 6.676], [4.494, 7.132, 10.108], [4.58, 5.498, 9.777], [4.148, 9.952, 6.508], [8.205, 0.348, 11.86], [1.338, 6.377, 10.176], [2.979, 3.093, 6.578], [3.806, 2.007, 12.199], [3.766, 5.393, 8.4], [9.77, 1.144, 8.765], [4.413, 2.364, 6.809], [5.68, 10.063, 13.604], [8.202, 1.289, 9.169], [4.115, 4.258, 10.687], [1.189, 4.68, 8.159], [5.832, 3.13, 6.501], [1.902, 0.326, 12.752], [2.469, 7.542, 7.54], [9.342, 5.638, 5.612], [1.425, 6.7, 11.777], [3.314, 0.484, 12.045], [9.357, 4.074, 6.059], [6.7, 7.83, 8.525], [0.802, 9.751, 7.539], [9.69, 5.022, 9.999], [0.252, 5.694, 9.02], [4.373, 0.968, 5.961], [9.897, 6.681, 8.02], [2.63, 5.498, 6.077], [6.776, 7.945, 11.253], [3.447, 0.871, 8.962], [8.53, 1.928, 12.221], [0.447, 9.786, 10.055], [6.17, 3.025, 11.838], [9.378, 7.604, 10.795], [7.42, 2.819, 6.781], [1.883, 1.278, 8.779], [2.818, 6.364, 12.517], [0.444, 3.66, 5.971], [4.423, 2.023, 8.397], [1.805, 4.212, 6.703], [0.62, 0.262, 8.778], [6.94, 0.081, 12.741], [3.784, 10.035, 8.101], [9.432, 7.019, 6.48], [6.34, 7.835, 6.947], [4.357, 9.921, 12.71], [8.324, 4.446, 12.119], [6.135, 7.258, 9.933], [0.136, 5.989, 12.572], [8.34, 2.939, 5.373], [7.462, 1.465, 7.714], [5.532, 6.282, 12.677], [3.551, 0.298, 10.45], [4.592, 3.351, 11.964], [6.684, 7.401, 12.815], [4.119, 5.801, 13.34], [3.541, 6.37, 7.125], [8.438, 3.956, 7.457], [7.853, 0.162, 10.275], [2.795, 9.296, 5.803], [7.713, 3.163, 11.392], [5.598, 9.187, 6.383], [9.487, 9.892, 12.228], [0.24, 7.899, 5.936], [10.298, 8.839, 11.164], [7.73, 2.929, 20.35], [6.398, 4.586, 18.045], [2.444, 6.533, 18.306], [1.172, 8.284, 18.335], [7.729, 9.93, 20.351], [3.891, 1.175, 20.847], [1.236, 1.146, 18.322], [1.226, 6.424, 21.942], [7.773, 1.177, 22.308], [10.258, 6.426, 20.549], [10.257, 2.926, 20.551], [7.601, 2.989, 18.27], [2.52, 4.675, 22.319], [1.226, 2.924, 21.943], [0.978, 6.132, 17.024], [3.988, 6.378, 17.201], [8.929, 1.212, 18.678], [7.773, 4.676, 22.306], [6.48, 2.923, 21.937], [3.668, 8.29, 18.743], [9.143, 4.675, 20.835], [2.608, 2.818, 18.14], [5.24, 4.834, 16.202], [7.608, 9.925, 18.22], [0.08, 1.174, 22.363], [3.133, 4.63, 18.781], [9.037, 9.926, 16.815], [5.334, 1.174, 22.368], [6.465, 1.397, 17.965], [8.955, 6.531, 16.753], [1.226, 9.923, 21.943], [0.079, 4.676, 22.365], [2.48, 6.428, 20.361], [6.345, 6.641, 16.509], [10.089, 4.734, 16.833], [8.993, 4.687, 18.654], [4.964, 0.934, 16.667], [10.256, 9.924, 20.552], [9.953, 1.33, 14.886], [3.753, 1.09, 18.597], [5.004, 9.924, 20.556], [6.48, 6.423, 21.936], [2.52, 1.178, 22.32], [5.333, 8.173, 22.368], [5.06, 8.123, 17.153], [9.143, 1.175, 20.835], [0.961, 3.236, 17.021], [2.478, 2.929, 20.36], [7.731, 6.428, 20.35], [7.533, 6.441, 18.167], [0.995, 10.003, 16.366], [2.521, 8.177, 22.317], [3.892, 8.174, 20.846], [8.912, 8.19, 18.671], [10.209, 8.186, 16.947], [5.333, 4.674, 22.368], [7.772, 8.176, 22.305], [8.846, 2.923, 16.656], [2.326, 9.948, 18.13], [10.217, 1.212, 16.934], [0.079, 8.173, 22.365], [5.004, 2.924, 20.556], [6.253, 9.76, 16.761], [6.48, 9.923, 21.937], [9.144, 8.174, 20.835], [10.32, 7.933, 14.85], [6.399, 8.12, 18.632], [5.434, 0.666, 14.743], [5.004, 6.423, 20.554], [3.891, 4.674, 20.847], [2.478, 9.93, 20.361], [6.608, 3.835, 15.241], [9.187, 5.894, 11.423], [4.126, 2.932, 16.706], [4.165, 4.189, 13.255], [6.184, 8.52, 13.9], [3.72, 9.798, 16.637], [9.68, 4.87, 14.846], [9.681, 6.487, 14.089], [8.466, 3.091, 14.406], [0.514, 10.049, 14.139], [4.186, 6.054, 14.892]]}, "notes_on_the_results": {"known_limit": "Where our DFT code holds a lanthanide's 4f shell in the core, it uses pslibrary's PAW files with an added f projector. That projector was set by agreement with VASP, so a repeat in VASP isn't wholly independent. "}, "run_times": ["melt and quench of 2 cells with the learned potential PET-MAD, 64 runs (154 atoms): 1,965 to 4,939 s each on 4 vCPUs (AMD EPYC, Intel Xeon).", "r²SCAN relaxation in our DFT code, 126 runs (154 atoms): 100 to 594 s each on 16 vCPUs (AMD EPYC, Intel Xeon).", "HSE06 single point in our DFT code, 4 runs (154 atoms): 413 to 609 s each on 16 vCPUs (AMD EPYC)."]}